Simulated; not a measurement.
{"formula": "AgAl5Te8", "space_group": "P-42m", "property": "orbital make-up of the electronic states", "method": {"name": "r²SCAN+rVV10, with Löwdin's projections of the states", "program": "our DFT code", "known_error": "In our tests on 61 crystals, our DFT code and VASP agreed within 0.05 eV on a centre and 1 point on a share nine times in ten, but another choice of orbitals often changes a share by 10 to 60% of itself, and typically moves a centre by 0.1 eV, or by 0.3 for an early metal's d and 0.7 for a metal's p."}, "notes": ["Our DFT code projects the states on free atoms' orbitals, made orthogonal by Löwdin's method, and our own script averages over energy, so counts and shares are approximate.", "A shell's centre is the mean energy of the middle 80% of its filled states, over all its element's atoms, and its marks are the means around their 10% and 90% points. Its count includes its share of the bonds, so a formally empty shell has one too.", "Energies are from the valence-band top, and states are counted down to −12 eV, or −17 for Al 3p, Te 5s and Te 5p. A shell may have gaps between its marks, so its centre is a mean and needn't be a level. Weight in a distant band can pull a mark far out, and the centre too.", "The shares of the highest filled and the lowest empty state are means over any states that are degenerate with them. Those within 0.3 eV can differ, since a flatter band nearby can outweigh that state.", "These states are calculated without spin–orbit coupling, which would split Te 5p.", "The remaining notes are on the crystal's structure and ground state.", "r²SCAN+rVV10 puts Cu's and Ag's filled d levels too high, so such a compound's gap is typically 0.6 to 1.1 eV too narrow, and can close."], "caution": "Some of these results are doubtful; see the notes after them.", "values": {"filled_shells": {"Ag 4d": {"electrons_per_atom": 9.9, "centre_eV": -3.82, "lower_mark_eV": -4.5, "upper_mark_eV": -2.0}, "Al 3p": {"electrons_per_atom": 1.8, "centre_eV": null, "lower_mark_eV": null, "upper_mark_eV": -2.0}, "Te 5s": {"electrons_per_atom": 1.7, "centre_eV": -11.51, "lower_mark_eV": -12.4, "upper_mark_eV": -7.2}, "Te 5p": {"electrons_per_atom": 4.4, "centre_eV": -2.97, "lower_mark_eV": -5.6, "upper_mark_eV": -1.0}}, "shares_within_0.3_eV_of_the_valence_band_top_percent": {"Te 5p": 85, "Ag 4d": 8, "Al 3p": 3, "Te 5s": 1, "the rest": 3}, "shares_within_0.3_eV_of_the_conduction_band_bottom_percent": {"Al 3p": 27, "Te 5p": 24, "Te 5s": 7, "Ag 4d": 1, "the rest": 41}, "shares_of_the_highest_filled_state_percent": {"Te 5p": 87, "Ag 4d": 8, "Al 3p": 1, "Te 5s": 1, "the rest": 3}, "shares_of_the_lowest_empty_state_percent": {"Te 5p": 34, "Al 3p": 4, "Te 5s": 4, "Ag 4d": 1, "the rest": 58}}, "structure": {"cell": {"a": 5.94, "c": 12.338}, "sites": [["Ag", "1a", 0, 0, 0], ["Al", "1b", 0.5, 0.5, 0.5], ["Al", "4m", 0, 0.5, 0.2516], ["Te", "4n", 0.2329, 0.2329, 0.3871], ["Te", "4n", 0.2696, 0.2696, 0.8716]], "relaxed_in": "r²SCAN+rVV10", "starting_structure": "a calculated one, made by putting other elements into a structure from the Materials Project or the Crystallography Open Database and relaxing it with the learned potential PET-OMat"}, "ground_state": {"method": "r²SCAN+rVV10", "program": "our DFT code", "energy_above_hull_meV_per_atom": 8, "magnetic_order": "none"}, "notes_on_the_results": {"notes": ["Part of Al 3p lies far down, among the s bands, which pull its lower mark down to −11.8 eV, and can pull its centre too, which comes out at −5.26 eV, so neither is given as a value.", "The rest of the states lies in shells that aren't named, such as most elements' outer s, or in no orbital, as between the atoms. At the conduction-band bottom it is so large that the named shells are a poor description. Most metals' empty p shells aren't projected on, so their neighbours' counts and shares take in part of that weight.", "The remaining notes are on the crystal's structure and ground state.", "Another structure of this formula, one built by analogy with a form of AgIn₅Te₈, in space group C2, lies 6 meV per atom below the crystal."]}, "run_times": {"this_property": ["Our DFT code, r²SCAN+rVV10 single point with density of states (14 atoms, 75 k-points, 500-point k-mesh for the density of states): 36 s on 16 vCPUs (AMD EPYC)."]}}